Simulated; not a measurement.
{"formula": "Zr4Ir3Pt", "space_group": "Pm", "property": "Mössbauer parameters", "of": {"nucleus": "193Ir"}, "method": {"name": "r²SCAN", "program": "dft", "known_error": "These runs use's own PAW data, which differ from the ground state's."}, "notes": ["Spin–orbit coupling is left out, which can move the gradients at and beside Ir and Pt. In our tests it moved some heavy elements' by next to nothing, and Bi's in Bi₂Se₃ by over half."], "values": {"sites": {"Ir1": {"isomer_shift_mm_per_s": 1.86, "quadrupole_splitting_mm_per_s": 2.18, "Vzz_1e21_V_per_m2": 13.6, "asymmetry": 0.47, "Vzz_axis": "at 86° to its shortest bond (to Zr)"}, "Ir2": {"isomer_shift_mm_per_s": 1.75, "quadrupole_splitting_mm_per_s": 2.1, "Vzz_1e21_V_per_m2": 12.8, "asymmetry": 0.64, "Vzz_axis": "at 82° to its shortest bond (to Zr)"}, "Ir3": {"isomer_shift_mm_per_s": 2.05, "quadrupole_splitting_mm_per_s": 3.27, "Vzz_1e21_V_per_m2": 20.7, "asymmetry": 0.4, "Vzz_axis": "at 88° to its shortest bond (to Zr)"}}, "mean_isomer_shift_mm_per_s": 1.88}, "structure": {"cell": {"a": 5.409, "b": 4.411, "c": 6.226, "beta": 89.81}, "sites": [["Zr", "1a", 0, 0, 0], ["Zr", "1a", 0.2209, 0, 0.4883], ["Zr", "1b", 0.4987, 0.5, 0.8463], ["Zr", "1b", 0.7185, 0.5, 0.343], ["Ir", "1a", 0.5331, 0, 0.1205], ["Ir", "1a", 0.6867, 0, 0.6267], ["Ir", "1b", 0.1947, 0.5, 0.2144], ["Pt", "1b", 0.019, 0.5, 0.7138]], "relaxed_in": "r²SCAN", "starting_structure": "a guess, made by putting other elements into another crystal's structure, and relaxing or resizing it with learned potentials"}, "ground_state": {"method": "r²SCAN", "program": "dft", "energy_above_hull_meV_per_atom": 13, "magnetic_order": "none"}, "notes_on_the_results": {"notes": ["The parameters are for atoms at rest. Velocities are for the γ ray of 73 keV. The splitting has the sign of eQVzz, for the ground level's tabulated quadrupole moment Q of +751 mb (Stone, IAEA, INDC(NDS)-0833, 2021). A site's number counts its element's sites in the structure's order.", "By Löwdin's projections in the DFT code, Ir1's d orbitals hold 8.05 electrons, and dxy + dx²−y² − (dxz + dyz)/2 − dz² is −0.02, with z along the axis of Vzz; Ir2's d orbitals hold 8.07 electrons, and dxy + dx²−y² − (dxz + dyz)/2 − dz² is +0.01, with z along the axis of Vzz; Ir3's d orbitals hold 8.07 electrons, and dxy + dx²−y² − (dxz + dyz)/2 − dz² is −0.04, with z along the axis of Vzz. These counts move charge from anions to cations, so they compare only between sites with like neighbours, and to about 0.03 electron. A positive imbalance makes Vzz more positive, but uneven p orbitals, which aren't counted, often outweigh it.", "The isomer shift is against Ir metal, from the density at the nucleus by a straight line that is fitted to the measured shifts of 7 sites. So few sites make the known error itself unsure, and five of them are complex ions, which we calculated in salts of our own choice."]}, "run_times": {"this_property": ["r²SCAN single point with electric field gradients (8 atoms, 2,574 k-points): 94 s on 16 vCPUs (Intel Xeon).", "r²SCAN single point with electric field gradients on a coarser k-mesh as a check (8 atoms, 1,200 k-points): 2.2 min on 4 vCPUs (Intel Xeon).", "r²SCAN single point (8 atoms, 576 k-points): 23 s on 16 vCPUs (AMD EPYC).", "Together these used 40 vCPU-minutes."]}}